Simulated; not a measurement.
{"material": "amorphous SiO₂", "defect": "Os in place of Si", "method": "These results are calculated by density functional theory, in the hybrid HSE06 unless a key names another functional. The film is modelled by 6 periodic cells, with no surface, which were chosen from 12 for a low energy, a wide gap and few dangling bonds. First the learned potential PET-MAD-S 1.6 quenched them from the melt at about 80 K/ps, with springs to keep hot anions from pairing. r²SCAN then aged each by keeping whichever of over 100 local disturbances lowered it, and r²SCAN+rVV10 relaxed it to zero stress. Plain r²SCAN then relaxed its atoms once more. Each site is a random Si atom of a cell. The film only relaxes about the defect, and isn't melted or annealed with it, so an impurity that was there during growth may be bonded otherwise. Our plane-wave PAW DFT code relaxed each charge at fixed volume and spin, first in r²SCAN (500 eV) from distorted starts and from the neighbouring charges' structures, and then in HSE06 (450 eV) from the best of those, at the k-point (¼, ¼, ¼), with Γ too for the band edges. Spin–orbit coupling and zero-point motion are left out. Charged cells have Kumagai and Oba's correction, and vertical levels that of Gake et al., both in our own code, with the film's dielectric constants from perturbation theory in r²SCAN, at Γ in one to three of its cells.", "known_error": "In our tests, mostly on vacancies, H and main-group guests in oxides and nitrides, a site's thermodynamic level in HSE06 moved by 0.05 eV in VASP at the same structures (root mean square), by 0.2 in a cell four times as large, and by 0.2 with 60% more starts, which moved a mean of six sites by 0.1. Most hardly moved, and a few by 1 eV or more. Those starts moved HSE06's vertical levels by 0.4 eV, and formation energies in both HSE06 and r²SCAN by 0.2, apart from two sites in Si₃N₄. Where we compared them, HSE06's gaps of such cells lay from about 1.5 eV under measured ones (SiO₂ and AlN) to about 1 over (Nb₂O₅), so whether a level near an edge is in a real film's gap isn't settled.", "check_against_measurements": "In HSE06, eleven vertical levels in amorphous oxides were 0.9 eV from measured absorption, photoemission and detrapping energies (root mean square), which misses our bar of 0.6, though an absorption also has the attraction that these leave out. The error in a change was 1.2 eV, against 2.1 for predicting none. HSE06's thermodynamic levels in two silicate glasses failed against redox potentials in melts: under 80% of pairs were in order, and changes were worse than predicting none. A melt compensates each charge and these cells don't, and the errors follow the defect's charge, by about 1 eV for each unit.", "warnings": ["Some of these results are doubtful; see the notes after them."], "definitions": "A level is the Fermi level at which two relaxed charges are equal in energy, whatever barrier lies between them. A vertical level keeps the atoms of its first charge, and has no attraction between electron and hole. Each method's edges are its own highest filled and lowest empty levels of the same cell with nothing added. They can be tail states, and they and the film's own traps can lie on the miscoordinated atoms that a fast quench leaves. U is the level at which a charge gains an electron less that at which it loses one. It is given only at sites where every carrier is on or beside the defect, and the spin on the Os changes in both steps with no bond between anions made or broken, so its mean needn't be the difference of the mean levels. A carrier counts as spread if under about half of it lies in a sphere of 15 atoms' volume. So small a cell can't hold a shallow, hydrogen-like state. A state with no unpaired electron is spin-restricted. Each method has its own state of each charge, which is the lowest that it found, except that one with a spread carrier has to be 0.7 eV lower to count, and one with a carrier trapped elsewhere 0.5 eV. Charges that weren't tried can be lower, as the film itself can trap further carriers. A bond is any contact within 0.45 Å of the covalent radii's sum that no third atom bridges at over 80°. Formation energies have the Fermi level at the method's own valence edge, and exchange atoms with hcp Os and Si. They leave out what the glass itself gained, where undoing the defect shows a gain. If the Os held all the change, its formal valence would be the charge plus 4. An atom's spin or share is that in its Voronoi cell.", "charges_tried": ["+2", "+1", "0", "−1", "−2"], "site": "4 of 6", "place_angstrom": [10.56, 6.99, 1.92], "bonds_of_the_Si_that_was_there_in_r2scan": "O at 1.62, O at 1.62, O at 1.62, O at 1.63 Å", "the_host_cells_atoms_by_number_of_bonds_in_r2scan": {"O": {"2": 72}, "Si": {"4": 36}}, "structure_before_relaxing_made_from_the_r2scan_host": {"lattice_angstrom": [[11.41, 0.223, 0.147], [0.223, 12.046, -0.093], [0.147, -0.094, 12.041]], "positions_angstrom": {"O1": [6.45, 6.72, 9.76], "O2": [2.23, 5.91, 9.3], "O3": [4.02, 2.93, 5.45], "O4": [10.4, 8.56, 7.47], "O5": [5.74, 7.65, 3.22], "O6": [7.11, 5.96, 4.76], "O7": [0.32, 7.21, 5.34], "O8": [8.82, 6.35, 10.98], "O9": [1.37, 2.46, 5.57], "O10": [2.19, 7.84, 0.59], "O11": [10.82, 7.59, 9.81], "O12": [8.54, 3.82, 3.38], "O13": [9.56, 9.75, 0.67], "O14": [0.62, 6.13, 2.06], "O15": [2.11, 3.49, 10.1], "O16": [2.99, 0.72, 0.73], "O17": [9.32, 1.79, 11.4], "O18": [7.53, 3.39, 10.34], "O19": [2.1, 5.39, -0.1], "O20": [8.38, 8.29, 9.2], "O21": [4.98, 0.57, 4.84], "O22": [0.73, 9.84, 1.33], "O23": [10.17, 10.09, 9.67], "O24": [11.16, 5.97, 7.54], "O25": [3.62, 11.52, 2.97], "O26": [10.0, 3.88, 6.52], "O27": [7.49, 8.54, 4.92], "O28": [10.43, 8.42, 2.69], "O29": [8.2, 3.86, 0.78], "O30": [3.13, 5.92, 2.19], "O31": [2.86, -0.24, 10.22], "O32": [2.95, 11.1, 7.57], "O33": [11.42, 5.29, 10.76], "O34": [10.65, 7.32, 0.34], "O35": [8.27, 2.16, 5.46], "O36": [7.47, 8.48, 11.68], "O37": [3.11, 10.21, 0.08], "O38": [9.35, 5.94, 2.15], "O39": [6.85, 1.59, 12.06], "O40": [8.44, 2.44, 8.03], "O41": [0.8, 11.22, 8.96], "O42": [5.89, 10.27, 3.75], "O43": [2.76, 7.3, 4.4], "O44": [5.35, 11.64, 11.32], "O45": [9.19, 6.81, 5.99], "O46": [11.1, 11.71, 11.49], "O47": [2.26, 4.69, 4.49], "O48": [6.73, 4.58, 8.16], "O49": [2.59, 4.38, 7.09], "O50": [1.54, 11.88, 5.49], "O51": [7.61, 9.15, 2.22], "O52": [5.39, 0.44, 1.81], "O53": [3.8, 2.08, 2.99], "O54": [6.28, 2.6, 3.87], "O55": [11.81, 1.99, 10.95], "O56": [10.29, 11.2, 2.79], "O57": [11.46, 3.49, 8.66], "O58": [3.84, 10.42, 5.31], "O59": [6.74, 5.4, 2.25], "O60": [1.11, 9.35, 10.81], "O61": [11.14, 1.33, 4.03], "O62": [2.44, 7.03, 6.97], "O63": [10.72, 1.42, 1.46], "O64": [1.68, 9.3, 5.96], "O65": [4.7, 5.42, 4.09], "O66": [1.8, 1.4, 8.53], "O67": [9.22, 4.8, 8.84], "O68": [4.54, 5.96, 8.07], "O69": [8.6, 1.27, 3.06], "O70": [7.46, 11.13, 0.4], "O71": [6.77, 7.05, 7.12], "O72": [10.57, 1.37, 6.57], "Si73": [7.89, 2.45, 3.93], "Si74": [8.23, 4.77, 2.11], "Si75": [3.82, 0.72, 2.11], "Si76": [6.12, 0.23, 0.39], "Si77": [1.97, 6.35, 1.17], "Si78": [8.0, 2.65, 11.69], "Si79": [2.95, 5.78, 7.85], "Si80": [3.76, 11.54, 11.54], "Si81": [0.41, 1.15, 5.37], "Si82": [2.25, 11.88, 8.77], "Si83": [7.95, 3.77, 8.85], "Si84": [1.83, 7.72, 5.65], "Si85": [2.46, 10.69, 6.08], "Si86": [10.61, 7.2, 6.61], "Si87": [1.05, 2.46, 9.49], "Si88": [4.66, 11.19, 4.19], "Si89": [10.52, 4.55, 7.9], "Si90": [2.54, 3.59, 5.66], "Si91": [7.95, 9.63, 0.71], "Si92": [9.93, 8.66, 9.0], "Si93": [10.43, 6.55, 10.97], "Si94": [10.15, 0.79, 2.86], "Si95": [11.5, 10.68, 10.33], "Si96": [10.6, 9.87, 1.92], "Si97": [6.05, 6.09, 3.54], "Si98": [10.74, 1.23, 11.89], "Si99": [1.75, 9.32, 0.18], "Si100": [3.17, 5.84, 3.8], "Si101": [6.7, 8.92, 3.54], "Si102": [7.73, 7.46, 10.43], "Si103": [1.66, 4.98, 10.49], "Si104": [4.8, 2.09, 4.31], "Si105": [9.32, 2.41, 6.65], "Si106": [7.63, 7.13, 5.74], "Si107": [6.13, 6.09, 8.27], "Os108": [10.56, 6.99, 1.92]}}, "gap_in_hse06_ev": 7.47, "gap_in_r2scan_ev": 6.37, "levels": [{"charges": "+2/+1", "above_valence_edge_in_hse06_ev": 0.76, "below_conduction_edge_in_hse06_ev": 6.71, "above_valence_edge_in_r2scan_ev": -0.01}, {"charges": "+1/0", "above_valence_edge_in_hse06_ev": 2.92, "below_conduction_edge_in_hse06_ev": 4.55, "above_valence_edge_in_r2scan_ev": 2.1}, {"charges": "0/−1", "above_valence_edge_in_hse06_ev": 4.46, "below_conduction_edge_in_hse06_ev": 3.01, "above_valence_edge_in_r2scan_ev": 3.77}, {"charges": "−1/−2", "above_valence_edge_in_hse06_ev": 6.48, "below_conduction_edge_in_hse06_ev": 0.99, "above_valence_edge_in_r2scan_ev": 5.55}], "vertical_levels": [{"from_charge": "+2", "to_charge": "+1", "above_valence_edge_in_hse06_ev": 2.66, "below_conduction_edge_in_hse06_ev": 4.82}, {"from_charge": "+1", "to_charge": "+2", "above_valence_edge_in_hse06_ev": -0.77, "below_conduction_edge_in_hse06_ev": 8.24, "notes_on_hse06": ["Here it lies within the valence band."]}, {"from_charge": "+1", "to_charge": "0", "above_valence_edge_in_hse06_ev": 4.06, "below_conduction_edge_in_hse06_ev": 3.41}, {"from_charge": "0", "to_charge": "+1", "above_valence_edge_in_hse06_ev": 1.45, "below_conduction_edge_in_hse06_ev": 6.03}, {"from_charge": "0", "to_charge": "−1", "above_valence_edge_in_hse06_ev": 6.3, "below_conduction_edge_in_hse06_ev": 1.17}, {"from_charge": "−1", "to_charge": "0", "above_valence_edge_in_hse06_ev": 3.04, "below_conduction_edge_in_hse06_ev": 4.44}, {"from_charge": "−1", "to_charge": "−2", "above_valence_edge_in_hse06_ev": 8.29, "below_conduction_edge_in_hse06_ev": -0.82, "notes_on_hse06": ["Here it lies within the conduction band."]}, {"from_charge": "−2", "to_charge": "−1", "above_valence_edge_in_hse06_ev": 4.6, "below_conduction_edge_in_hse06_ev": 2.87}], "u_by_charge_in_hse06_ev": {"+1": 2.16, "0": 1.54, "−1": 2.02}, "states_in_hse06": [{"charge": "+2", "unpaired_electrons": 2, "carriers": "on or beside the defect", "lowest_of_the_charges_tried_at_fermi_levels": "below 0.76 eV", "formation_energy_in_r2scan_ev": 6.15, "correction_included_in_hse06_ev": 1.8, "bonds_of_the_added_Os": "O at 1.66, O at 1.81, O at 1.81, O at 1.82 Å", "atoms_with_most_spin": [{"atom": "Os108", "spin": 1.23}, {"atom": "O34", "spin": 0.2, "from_the_added_atom_angstrom": 1.8, "bonds": "Si at 1.67, Os at 1.82 Å"}, {"atom": "O38", "spin": 0.2, "from_the_added_atom_angstrom": 1.8, "bonds": "Si at 1.67, Os at 1.81 Å"}, {"atom": "O28", "spin": 0.16, "from_the_added_atom_angstrom": 1.7, "bonds": "Os at 1.66 Å"}], "unpaired_electrons_tried_in_either_method": [0, 2], "starts": {"HSE06": 1, "r²SCAN": 23}, "largest_force_ev_per_angstrom": 0.019, "relaxed_positions_of_atoms_that_moved_over_0.15_angstrom": {"O11": [10.84, 7.69, 9.96], "O12": [8.37, 3.91, 3.37], "O13": [9.66, 9.64, 0.72], "O14": [0.75, 5.81, 1.98], "O16": [3.11, 0.57, 0.6], "O19": [2.3, 5.37, -0.19], "O25": [3.75, 11.45, 2.84], "O28": [10.11, 7.7, 3.3], "O29": [7.63, 3.48, 0.84], "O31": [3.0, -0.39, 10.13], "O32": [2.78, 11.03, 7.52], "O36": [7.52, 8.36, 11.83], "O37": [3.16, 10.04, 0.02], "O38": [9.02, 5.6, 1.57], "O39": [6.82, 1.25, 11.58], "O41": [0.79, 11.4, 9.16], "O43": [2.6, 7.34, 4.32], "O44": [5.44, 11.23, 11.31], "O46": [11.07, 11.66, 11.79], "O51": [7.73, 9.11, 2.35], "O52": [5.5, 0.48, 1.67], "O56": [10.34, 11.58, 2.43], "O59": [6.47, 5.4, 2.28], "O61": [11.15, 1.54, 4.01], "O63": [10.74, 1.79, 1.43], "O64": [1.57, 9.33, 5.86], "O65": [4.64, 5.57, 4.28], "O69": [8.59, 1.43, 3.06], "O70": [7.59, 11.03, 0.47], "Si74": [7.8, 4.55, 2.01], "Si75": [3.92, 0.66, 2.0], "Si76": [6.17, 0.02, 0.28], "Si77": [2.14, 6.25, 1.11], "Si78": [7.82, 2.48, 11.55], "Si80": [3.85, 11.35, 11.47], "Si91": [8.01, 9.53, 0.82], "Si94": [10.15, 1.13, 2.83], "Si96": [10.74, 10.7, 1.19], "Si98": [10.72, 1.38, 11.91], "Os108": [10.44, 6.58, 2.13]}}, {"charge": "+1", "unpaired_electrons": 1, "carriers": "on or beside the defect", "lowest_of_the_charges_tried_at_fermi_levels": "above 0.76 eV and below 2.92 eV", "formation_energy_in_r2scan_ev": 6.14, "correction_included_in_hse06_ev": 0.56, "bonds_of_the_added_Os": "O at 1.63, O at 1.85, O at 1.85, O at 2.14 Å", "atoms_with_most_spin": [{"atom": "Os108", "spin": 0.7}, {"atom": "O28", "spin": 0.17, "from_the_added_atom_angstrom": 1.9, "bonds": "Si at 1.68, Os at 1.85 Å"}], "other_minima": [{"uncorrected_energy_over_this_in_hse06_ev": 0.26, "unpaired_electrons": 3}], "unpaired_electrons_tried_in_either_method": [1, 3], "starts": {"HSE06": 2, "r²SCAN": 22}, "largest_force_ev_per_angstrom": 0.013, "relaxed_positions_of_atoms_that_moved_over_0.15_angstrom": {"O1": [6.63, 6.45, 9.99], "O3": [3.98, 3.07, 5.31], "O4": [10.19, 8.36, 7.76], "O5": [5.62, 7.85, 3.35], "O6": [6.65, 6.03, 4.93], "O7": [0.22, 7.19, 5.66], "O8": [9.06, 6.27, 11.26], "O10": [2.15, 7.97, 0.36], "O11": [10.91, 7.75, 10.27], "O12": [8.35, 3.86, 3.38], "O13": [9.62, 9.43, 0.84], "O14": [-0.82, 5.57, 3.85], "O15": [2.27, 3.51, 10.03], "O16": [3.19, 0.77, 0.57], "O17": [9.6, 2.39, 11.55], "O18": [7.35, 3.11, 10.34], "O19": [2.21, 5.48, -0.23], "O20": [8.41, 8.28, 9.67], "O21": [4.78, 0.6, 4.91], "O24": [10.99, 5.88, 7.77], "O25": [3.84, 11.5, 2.78], "O26": [9.95, 3.81, 6.67], "O27": [7.37, 8.51, 5.18], "O28": [10.76, 8.46, 2.89], "O29": [7.54, 3.65, 0.86], "O30": [1.96, 6.07, 2.26], "O31": [3.05, -0.32, 10.1], "O34": [11.28, 6.85, 0.72], "O36": [7.46, 8.09, 12.1], "O38": [9.24, 5.56, 1.67], "O39": [7.42, 1.05, 11.86], "O40": [8.37, 2.26, 8.02], "O41": [0.84, 11.41, 8.94], "O42": [6.03, 10.42, 3.9], "O43": [2.48, 7.39, 4.38], "O44": [5.52, 11.49, 11.28], "O45": [9.06, 6.7, 6.05], "O46": [10.82, 11.92, 11.34], "O47": [2.08, 4.75, 4.51], "O51": [7.79, 9.01, 2.58], "O52": [5.58, 0.61, 1.67], "O55": [12.05, 1.96, 11.01], "O58": [3.72, 10.36, 5.12], "O59": [6.65, 5.62, 2.33], "O60": [1.09, 9.67, 10.81], "O62": [2.62, 7.09, 6.93], "O65": [4.31, 5.64, 3.53], "O66": [2.01, 1.43, 8.53], "O67": [9.18, 4.52, 9.06], "O68": [4.6, 5.92, 8.24], "O70": [7.4, 10.76, 0.64], "O71": [6.82, 6.98, 7.38], "Si74": [7.9, 4.65, 2.05], "Si75": [3.99, 0.76, 1.98], "Si76": [6.31, 0.0, 0.37], "Si77": [1.61, 6.54, 0.78], "Si80": [3.92, 11.54, 11.44], "Si83": [7.88, 3.55, 8.9], "Si84": [1.73, 7.76, 5.77], "Si86": [10.44, 7.08, 6.82], "Si87": [1.21, 2.43, 9.5], "Si89": [10.46, 4.41, 8.09], "Si91": [7.98, 9.33, 1.0], "Si92": [9.93, 8.64, 9.31], "Si93": [10.65, 6.48, 11.22], "Si95": [11.45, 10.91, 10.26], "Si97": [5.8, 6.26, 3.55], "Si98": [10.82, 1.4, 11.9], "Si99": [1.77, 9.51, 0.12], "Si100": [2.74, 5.96, 3.68], "Si101": [6.7, 8.98, 3.78], "Si102": [7.82, 7.24, 10.76], "Si103": [1.77, 4.98, 10.37], "Si106": [7.48, 7.05, 5.91], "Si107": [6.19, 5.96, 8.47], "Os108": [10.35, 6.68, 2.64]}}, {"charge": "0", "unpaired_electrons": 2, "carriers": "on or beside the defect", "lowest_of_the_charges_tried_at_fermi_levels": "above 2.92 eV and below 4.46 eV", "formation_energy_in_r2scan_ev": 8.23, "bonds_of_the_added_Os": "O at 1.68, O at 1.89, O at 1.90, O at 2.23 Å", "atoms_with_most_spin": [{"atom": "Os108", "spin": 1.42}, {"atom": "O14", "spin": 0.26, "from_the_added_atom_angstrom": 1.7, "bonds": "Os at 1.68 Å"}, {"atom": "O38", "spin": 0.14, "from_the_added_atom_angstrom": 1.9, "bonds": "Si at 1.62, Os at 1.90 Å"}, {"atom": "O28", "spin": 0.11, "from_the_added_atom_angstrom": 1.9, "bonds": "Si at 1.63, Os at 1.89 Å"}], "other_minima": [{"uncorrected_energy_over_this_in_hse06_ev": 0.06, "unpaired_electrons": 0}, {"uncorrected_energy_over_this_in_hse06_ev": 0.52, "unpaired_electrons": 4}], "unpaired_electrons_tried_in_either_method": [0, 2, 4], "starts": {"HSE06": 4, "r²SCAN": 27}, "largest_force_ev_per_angstrom": 0.031, "relaxed_positions_of_atoms_that_moved_over_0.15_angstrom": {"O1": [6.63, 6.51, 10.01], "O2": [2.17, 6.0, 9.15], "O3": [3.98, 3.05, 5.27], "O4": [10.35, 8.36, 7.77], "O5": [5.74, 7.84, 3.28], "O6": [6.6, 6.05, 4.98], "O7": [0.17, 7.13, 5.58], "O8": [9.07, 6.24, 11.24], "O10": [2.12, 8.0, 0.43], "O11": [10.94, 7.74, 10.3], "O12": [8.34, 3.82, 3.45], "O13": [9.68, 9.62, 0.8], "O14": [-2.42, 6.64, 3.67], "O15": [2.28, 3.54, 9.98], "O16": [3.19, 0.73, 0.51], "O17": [9.61, 2.39, 11.49], "O18": [7.37, 3.22, 10.36], "O19": [2.23, 5.54, -0.3], "O20": [8.46, 8.24, 9.62], "O21": [4.69, 0.57, 4.9], "O22": [0.85, 10.13, 1.23], "O24": [11.07, 5.86, 7.74], "O25": [3.87, 11.46, 2.71], "O26": [9.94, 3.81, 6.65], "O27": [7.38, 8.54, 5.2], "O28": [10.96, 8.57, 2.77], "O29": [7.56, 3.56, 0.92], "O30": [1.98, 6.01, 2.21], "O31": [3.05, -0.34, 10.03], "O32": [2.92, 11.08, 7.42], "O33": [11.55, 5.23, 10.66], "O34": [11.31, 6.8, 0.68], "O36": [7.57, 8.13, 12.1], "O37": [3.26, 10.23, -0.03], "O38": [9.35, 5.39, 1.66], "O39": [7.41, 1.07, 11.75], "O40": [8.35, 2.31, 8.03], "O41": [0.82, 11.44, 8.91], "O42": [5.99, 10.39, 3.96], "O43": [2.46, 7.39, 4.32], "O44": [5.54, 11.52, 11.17], "O45": [8.99, 6.68, 6.3], "O46": [10.86, 11.94, 11.33], "O47": [2.11, 4.75, 4.48], "O51": [7.82, 9.21, 2.56], "O52": [5.59, 0.6, 1.58], "O53": [3.84, 2.03, 2.86], "O54": [6.24, 2.4, 3.89], "O55": [12.08, 1.98, 11.0], "O58": [3.62, 10.33, 5.05], "O59": [6.7, 5.55, 2.36], "O60": [1.14, 9.67, 10.75], "O62": [2.58, 7.08, 6.87], "O64": [1.5, 9.31, 5.99], "O65": [4.34, 5.68, 3.5], "O66": [2.02, 1.44, 8.5], "O67": [9.2, 4.56, 9.03], "O68": [4.56, 5.95, 8.27], "O70": [7.41, 10.78, 0.51], "O71": [6.72, 7.08, 7.38], "Si74": [7.99, 4.6, 2.08], "Si75": [4.01, 0.73, 1.91], "Si76": [6.32, 0.02, 0.27], "Si77": [1.58, 6.55, 0.77], "Si80": [3.94, 11.52, 11.36], "Si83": [7.88, 3.63, 8.9], "Si84": [1.67, 7.73, 5.7], "Si85": [2.35, 10.67, 5.96], "Si86": [10.45, 7.06, 6.83], "Si87": [1.22, 2.44, 9.48], "Si89": [10.48, 4.41, 8.06], "Si91": [8.07, 9.41, 0.98], "Si92": [9.99, 8.62, 9.31], "Si93": [10.67, 6.45, 11.24], "Si95": [11.47, 10.91, 10.26], "Si96": [10.8, 9.97, 1.95], "Si97": [5.85, 6.25, 3.54], "Si98": [10.84, 1.43, 11.88], "Si99": [1.81, 9.54, 0.08], "Si100": [2.75, 5.96, 3.63], "Si101": [6.76, 8.99, 3.77], "Si102": [7.87, 7.26, 10.75], "Si103": [1.77, 5.01, 10.33], "Si106": [7.45, 7.08, 5.93], "Si107": [6.16, 6.04, 8.48], "Os108": [10.05, 6.93, 2.52]}}, {"charge": "−1", "unpaired_electrons": 3, "carriers": "on or beside the defect", "lowest_of_the_charges_tried_at_fermi_levels": "above 4.46 eV and below 6.48 eV", "formation_energy_in_r2scan_ev": 12.0, "correction_included_in_hse06_ev": 0.25, "bonds_of_the_added_Os": "O at 1.89, O at 1.93, O at 1.95, O at 1.99 Å", "atoms_with_most_spin": [{"atom": "Os108", "spin": 2.28}, {"atom": "O28", "spin": 0.18, "from_the_added_atom_angstrom": 2.0, "bonds": "Si at 1.61, Os at 1.99 Å"}, {"atom": "O38", "spin": 0.17, "from_the_added_atom_angstrom": 1.9, "bonds": "Si at 1.60, Os at 1.95 Å"}, {"atom": "O14", "spin": 0.17, "from_the_added_atom_angstrom": 1.9, "bonds": "Si at 1.58, Os at 1.89 Å"}], "unpaired_electrons_tried_in_either_method": [1, 3, 5], "starts": {"HSE06": 1, "r²SCAN": 39}, "largest_force_ev_per_angstrom": 0.013, "relaxed_positions_of_atoms_that_moved_over_0.15_angstrom": {"O3": [3.96, 2.99, 5.31], "O4": [10.64, 8.23, 8.01], "O6": [6.99, 5.99, 4.93], "O7": [0.18, 7.18, 5.55], "O8": [8.71, 6.03, 11.02], "O10": [2.47, 7.9, 0.32], "O11": [10.71, 7.56, 10.68], "O12": [8.38, 3.84, 3.27], "O13": [9.65, 9.63, 0.81], "O14": [0.78, 6.74, 1.9], "O15": [2.19, 3.55, 9.97], "O16": [3.16, 0.77, 0.61], "O17": [9.48, 2.29, 11.52], "O18": [7.38, 3.24, 10.27], "O19": [2.01, 5.47, -0.22], "O20": [8.47, 8.12, 9.43], "O21": [4.84, 0.56, 4.89], "O22": [0.81, 9.66, 1.45], "O23": [10.2, 10.0, 9.84], "O24": [11.19, 5.76, 7.63], "O25": [3.72, 11.48, 2.86], "O28": [10.35, 8.57, 3.09], "O29": [7.62, 3.91, 0.78], "O31": [2.96, -0.41, 10.16], "O32": [2.84, 11.0, 7.54], "O33": [11.44, 5.19, 10.4], "O34": [10.46, 5.58, 0.68], "O36": [7.56, 8.24, 11.88], "O37": [3.16, 10.3, 0.19], "O38": [8.45, 6.25, 2.17], "O39": [7.11, 1.34, 11.94], "O40": [8.3, 2.35, 7.93], "O42": [5.91, 10.28, 3.91], "O43": [2.42, 7.37, 4.25], "O44": [5.46, 11.54, 11.25], "O45": [9.11, 6.84, 6.31], "O46": [10.85, 11.9, 11.44], "O47": [2.12, 4.69, 4.35], "O49": [2.59, 4.47, 6.96], "O52": [5.52, 0.39, 1.73], "O55": [11.97, 1.99, 11.0], "O57": [11.48, 3.23, 8.61], "O58": [3.71, 10.39, 5.23], "O59": [6.2, 5.14, 2.55], "O60": [1.14, 9.59, 10.93], "O62": [2.52, 7.11, 6.85], "O64": [1.51, 9.33, 5.9], "O65": [4.44, 5.72, 4.38], "O66": [1.98, 1.35, 8.59], "O67": [9.23, 4.55, 8.91], "O70": [7.51, 10.92, 0.35], "O71": [6.71, 7.14, 7.26], "Si74": [7.74, 4.81, 2.13], "Si75": [3.95, 0.69, 2.02], "Si76": [6.25, 0.07, 0.33], "Si77": [2.07, 6.5, 1.02], "Si84": [1.68, 7.76, 5.63], "Si86": [10.59, 7.07, 6.89], "Si89": [10.53, 4.35, 7.98], "Si91": [8.04, 9.47, 0.83], "Si92": [10.04, 8.45, 9.49], "Si93": [10.34, 6.06, 11.25], "Si95": [11.45, 10.8, 10.43], "Si96": [10.67, 9.8, 2.1], "Si97": [5.86, 6.13, 3.77], "Si98": [10.77, 1.41, 11.91], "Si100": [2.97, 5.93, 3.73], "Si102": [7.74, 7.25, 10.59], "Si106": [7.59, 7.15, 5.89], "Os108": [10.3, 6.83, 2.14]}}, {"charge": "−2", "unpaired_electrons": 2, "carriers": "on or beside the defect", "lowest_of_the_charges_tried_at_fermi_levels": "above 6.48 eV", "formation_energy_in_r2scan_ev": 17.55, "correction_included_in_hse06_ev": 1.28, "bonds_of_the_added_Os": "O at 1.90, O at 1.93, O at 2.02, O at 2.04, Si at 2.35 Å", "atoms_with_most_spin": [{"atom": "Os108", "spin": 1.52}, {"atom": "O38", "spin": 0.17, "from_the_added_atom_angstrom": 1.9, "bonds": "Si at 1.70, Os at 1.90 Å"}, {"atom": "O14", "spin": 0.16, "from_the_added_atom_angstrom": 1.9, "bonds": "Si at 1.57, Os at 1.93 Å"}], "other_minima": [{"uncorrected_energy_over_this_in_hse06_ev": 0.81, "unpaired_electrons": 4}], "unpaired_electrons_tried_in_either_method": [0, 2, 4], "starts": {"HSE06": 2, "r²SCAN": 25}, "largest_force_ev_per_angstrom": 0.04, "relaxed_positions_of_atoms_that_moved_over_0.15_angstrom": {"O2": [2.06, 5.88, 9.22], "O4": [10.63, 8.29, 8.02], "O7": [0.19, 7.22, 5.55], "O8": [8.63, 6.04, 11.12], "O10": [2.4, 7.89, 0.38], "O11": [10.64, 7.46, 10.66], "O12": [8.56, 3.88, 3.11], "O14": [0.74, 6.33, 1.73], "O16": [3.12, 0.76, 0.64], "O17": [9.39, 2.12, 11.45], "O18": [7.36, 3.22, 10.17], "O19": [2.37, 5.44, -0.24], "O20": [8.43, 8.06, 9.39], "O23": [10.13, 9.94, 9.88], "O24": [11.18, 5.84, 7.68], "O28": [10.47, 8.49, 2.92], "O29": [7.5, 3.78, 0.7], "O32": [2.8, 11.05, 7.58], "O33": [11.47, 5.2, 11.02], "O34": [9.67, 5.03, 0.97], "O35": [8.36, 2.31, 5.28], "O36": [7.49, 8.28, 11.83], "O38": [8.38, 6.49, 2.29], "O39": [6.97, 1.29, 11.74], "O40": [8.32, 2.42, 7.84], "O41": [0.66, 11.28, 9.02], "O42": [5.89, 10.22, 3.89], "O43": [2.53, 7.31, 4.34], "O44": [5.36, 11.5, 11.2], "O45": [9.11, 6.88, 6.34], "O46": [10.87, 11.81, 11.47], "O51": [7.62, 9.28, 2.32], "O52": [5.51, 0.37, 1.67], "O53": [3.91, 2.05, 2.89], "O57": [11.38, 3.38, 8.76], "O59": [6.43, 5.12, 2.38], "O60": [1.12, 9.51, 10.85], "O65": [4.62, 5.61, 4.27], "O70": [7.47, 10.92, 0.27], "O71": [6.63, 7.1, 7.18], "Si73": [7.94, 2.55, 3.74], "Si74": [8.06, 4.87, 1.86], "Si75": [3.96, 0.7, 2.02], "Si76": [6.19, 0.04, 0.24], "Si77": [2.14, 6.43, 1.02], "Si78": [7.86, 2.63, 11.59], "Si83": [7.84, 3.71, 8.74], "Si86": [10.58, 7.14, 6.9], "Si91": [8.01, 9.49, 0.78], "Si92": [10.01, 8.38, 9.52], "Si93": [10.21, 6.11, 11.68], "Si102": [7.7, 7.24, 10.59], "Os108": [10.23, 6.75, 1.92]}}], "notes_on_the_results": {"warnings": ["HSE06 often shares a hole between two O in silica, as at five of our six sites of Al there, where spin resonance finds it on one."]}}